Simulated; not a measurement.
{"formula": "K4Np3HfS8", "space_group": "R-3m", "property": "magnetic ground state among collinear orders", "method": {"name": "r²SCAN+rVV10", "program": "dft", "known_error": "On compounds of Ce, Yb and the actinides in our tests, it told rightly whether a magnet has a net moment or is an antiferromagnet in 29 of 41, and gave moments to 30 of 43 that have no magnetic order."}, "notes": ["The moments are spins alone, and a site's is that within a sphere whose radius is about 0.4 of its atom's shortest bond.", "A label such as S1 counts that element's sites, in the structure's order.", "The values with spin–orbit coupling rest on a further run, with no atom moved and the spins started along c. All the others leave it out. A small change in an actinide's spin doesn't show that the coupling matters little.", "A partly filled 5f shell has several states in r²SCAN, and a calculation can end in one that is up to 0.1 eV per atom above the lowest, with another gap and another ranking of the magnetic orders. In our tests, r²SCAN's volumes for metals with moments on uranium, plutonium or americium ran from 6% too small to 15% too large.", "The moments on neptunium are the spins alone, without the orbital moment, which opposes the spin and is usually as large or larger. The real moments on neptunium, and their order, may be quite different, and in many such metals they vanish.", "DFT can miss strong correlation in the 5f bands of neptunium, so the real states at the Fermi level may be quite different.", "r²SCAN+rVV10 can give a metal moments that are too large, or that the real one lacks, and can choose the wrong order."], "caution": "Some of these results are doubtful; see the notes after them.", "structure": {"cell": {"a": 8.06, "c": 21.807}, "sites": [["K", "3a", 0, 0, 0], ["K", "9e", 0.5, 0, 0], ["Np", "9d", 0.5, 0, 0.5], ["Hf", "3b", 0, 0, 0.5], ["S", "6c", 0, 0, 0.2377], ["S", "18h", 0.1553, 0.8447, 0.5676]], "relaxed_in": "r²SCAN+rVV10", "starting_structure": "a calculated one from the Alexandria database"}, "values": {"magnetic_order": "antiferromagnetic", "kind_of_order_is_decided_in_this_method": false, "net_moment_μB_per_formula_unit": 0.0, "site_moments_μB": {"Np": [3.66, -3.66], "Hf": [0.21, -0.21], "S1": [0.04, -0.04]}, "with_spin_orbit": {"sizes_of_spin_moments_μB": {"Np": 3.5, "Hf": 0.2}}, "without_it_on_the_same_k_points": {"sizes_of_spin_moments_μB": {"Np": 3.66, "Hf": 0.2}}, "list_of_orders": [{"order": "the ground state's order (spins opposed in none of the Np–Np pairs at 4.03 Å, none at 6.98 Å and all at 7.63 Å)", "energy_meV_per_magnetic_atom": -2.5}, {"order": "parallel spins", "energy_meV_per_magnetic_atom": 0}, {"order": "spins opposed in 1/3 of the Np–Np pairs at 4.03 Å, 2/3 at 6.98 Å and 1/3 at 7.63 Å", "energy_meV_per_magnetic_atom": 17.0}, {"order": "spins opposed in 1/3 of the Np–Np pairs at 4.03 Å, 2/3 at 6.98 Å and 1/6 at 7.63 Å", "energy_meV_per_magnetic_atom": 18.7}]}, "ground_state": {"method": "r²SCAN+rVV10", "program": "dft", "energy_above_hull_meV_per_atom": 24}, "notes_on_the_results": {"notes": ["By their coarse meshes of k-points, the list's energies can be several meV off.", "The magnetic order is undecided, since the lowest states are too close to rank with confidence. One of them has a net moment of 13.0 μB per formula unit, and the values are for another. Spins are parallel out to 6.98 Å, and opposed in all of the Np–Np pairs at 7.63 Å and in none at 8.06 Å. The spins form alternating (001) layers, 7.3 Å apart.", "This is the lowest state found from seven collinear starts. The list's distances and energies, per Np, are from rougher runs with fewer k-points, on the structure relaxed from parallel spins. With the full k-points, and relaxed only where that promised a gain, this state lies 3.6 meV per Np below parallel spins. Relaxing this order promised next to no gain, so its structure is the one to which the parallel start relaxed. The list leaves out further states, from +45 up."]}}